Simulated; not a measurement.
{"material": "amorphous SiO₂/largely crystalline HfO₂ with an oxide layer of 75% Ca and 25% W", "family": "dipole layers between amorphous silica and largely crystalline hafnia", "design": {"dopant": "W", "codopant": "Ca", "share": 75}, "added_cations_1e14_per_cm2": {"Ca": 5.44, "W": 1.81}, "method": "Learned potentials made this structure. NEP89 quenched the two films, and PET-MAD relaxed them, and then, with every mass set to 25 u, melted the middle of the stack at 5000 K, held it at 3200 K for 4.5 ps, cooled it to 1400 K in 9 ps and then to 100 K, and relaxed it. r²SCAN at 500 eV (PAW, Γ point, dipole correction) then relaxed it for up to 12 steps, towards 0.12 eV/Å. Atoms tagged 0 stayed where the potentials put them, and those tagged 2 moved as one body. The undoped stacks' and crystalline oxides' values were calculated beforehand in the DFT code, with the same PAW files. A threshold shift is the vacuum step of a blank, which is the same stack with a layer of HfO₂, less this stack's.", "check_against_measurements": "This method missed its check: for six elements, differences between mean shifts were 0.32 V off, where 0.25 was allowed and predicting no change gives 0.44. That supports a large change's direction, and not its size. The other quantities are unchecked. No measured shift was compared for Ca. No measured shift was compared for W.", "limits": "There is no silicon channel, gate metal or fixed charge, and the layer was put at the interface by hand. The potentials have no explicit long-range electrostatics. PET-MAD's energies favour large dipoles more than r²SCAN's do, so it probably exaggerates differences between layers. The slab's free faces can set its gap. The melt's height is fixed by an assumed volume for each oxide, which the added thickness mostly repeats.", "note": "This is one small glass. Its step scatters from glass to glass by 0.6 to 1.2 V, depending on the layer, so only the mean of many is a prediction. A state's shares are as the DFT code divides it among the atoms, and another division would give other shares.", "zero_of_the_shifts": "The blank only adds HfO₂ to HfO₂, which should shift nothing, yet its vacuum step lies 0.26 ± 0.05 V from that of the stack with no layer, for an unknown cause. So the zero of these shifts is unsure by about that much, and those from the blank were mostly more negative than the measured ones.", "threshold_shift_of_all_cells_V": {"mean": -0.67, "standard_error": 0.084, "cells": 128, "mean_from_the_stack_with_no_layer": -0.406}, "r2SCAN": {"vacuum_step_hafnia_less_silica_eV": -2.301, "slab_gap_eV": 2.773, "highest_filled_state_shares": {"O": 0.94, "Si": 0.04, "Hf": 0.0, "Ca": 0.01, "W": 0.01}, "lowest_empty_state_shares": {"O": 0.37, "Si": 0.0, "Hf": 0.08, "Ca": 0.02, "W": 0.52}, "threshold_shift_V": 0.446, "largest_force_left_eV_per_angstrom": 0.116, "dopants": {"Ca": {"effective_coordination_number": 4.53, "oxygen_bond_angstrom": 2.339, "share_of_its_oxygens_on_Si": 0.65, "share_of_its_oxygens_on_Hf": 0.39}, "W": {"effective_coordination_number": 4.45, "oxygen_bond_angstrom": 1.841, "share_of_its_oxygens_on_Si": 0.4, "share_of_its_oxygens_on_Hf": 0.2}}, "Si_O_Si_bridges": 39, "oxygens_on_one_Si": 18, "O_O_bonds": 0}, "structure_from_the_learned_potentials": {"cell_angstrom": [10.5, 10.5, 29.0], "elements": "O O O O O O O O O O Si O O Si O Si O Si Si Si O O Si O Si Si O O O O O O O O O Si Si Si Si O O O O Si Si Si Si O O O O O O Si O Si Si Si O Si Si O O O Si O O O O O O O Hf O O Hf O O O Hf Hf O Hf O Hf Hf Hf Hf O Hf O O Hf O O O Hf Hf Hf O O O O O O O O O O O O Hf Hf O Hf Hf O O O Hf O O Hf O O O O O Hf O O O O O O Hf O O Hf O O O O Hf Ca O O Ca O W O O O W Ca O Ca Ca O O O Ca O O", "tags": "00000010100110011001011100111000000101111111001101010010101110101011111111121122221111221121212211222221111222121122121111112121212212212211222211111111111111111111", "positions_angstrom": [[5.554, 1.892, 6.162], [6.562, 4.452, 5.654], [10.26, 9.547, 7.599], [0.335, 1.472, 8.718], [4.855, 10.169, 7.526], [3.696, 0.195, 5.186], [9.909, 9.679, 17.914], [0.95, 10.071, 5.272], [2.8, 6.14, 12.599], [6.982, 8.707, 7.627], [5.445, 3.518, 6.456], [3.053, 9.748, 17.925], [4.667, 0.995, 11.291], [2.313, 3.588, 6.09], [0.058, 5.784, 7.865], [2.932, 7.704, 12.321], [4.03, 5.114, 17.736], [0.138, 5.9, 6.25], [1.889, 1.726, 8.322], [5.209, 9.237, 13.851], [4.656, 7.613, 8.432], [7.293, 6.719, 12.634], [5.964, 4.012, 15.327], [9.57, 2.056, 10.965], [2.177, 0.62, 5.646], [10.296, 10.442, 8.928], [9.92, 10.26, 12.05], [9.824, 6.131, 12.971], [8.134, 3.552, 9.19], [8.821, 9.131, 5.569], [3.919, 3.954, 5.998], [5.776, 3.847, 8.046], [0.394, 7.495, 5.901], [2.238, 0.575, 7.254], [6.264, 9.827, 5.386], [5.897, 10.456, 11.195], [7.304, 8.705, 6.014], [3.132, 1.59, 11.252], [0.47, 5.874, 9.41], [8.772, 1.87, 15.867], [0.852, 9.729, 9.963], [4.273, 5.446, 9.949], [1.488, 8.522, 12.325], [3.962, 5.973, 16.255], [7.601, 5.665, 6.096], [6.919, 4.729, 8.85], [9.291, 3.494, 10.311], [9.93, 1.746, 18.187], [7.612, 5.646, 7.718], [3.639, 7.946, 10.868], [9.173, 5.46, 5.65], [8.849, 10.465, 9.624], [2.057, 3.175, 7.637], [10.387, 9.056, 6.057], [2.074, 0.516, 11.916], [5.102, 0.3, 6.042], [3.648, 6.843, 9.616], [5.566, 8.991, 8.392], [0.183, 4.332, 9.999], [0.962, 9.87, 11.581], [8.862, 0.617, 11.118], [7.103, 7.134, 5.559], [5.788, 9.386, 12.37], [1.957, 2.213, 5.223], [10.031, 9.183, 16.31], [1.336, 4.87, 5.74], [5.926, 9.642, 9.819], [9.772, 6.698, 10.286], [1.955, 6.551, 9.434], [8.667, 4.213, 11.69], [2.772, 1.738, 9.675], [7.317, 0.712, 11.549], [4.932, 3.136, 18.355], [10.065, 7.166, 18.333], [0.969, 8.443, 16.38], [1.285, 7.255, 22.282], [8.254, 6.677, 20.071], [6.796, 4.136, 18.561], [8.285, 5.889, 23.758], [10.036, 4.59, 23.387], [4.788, 2.006, 22.285], [4.788, 5.886, 23.754], [10.161, 5.744, 19.696], [8.262, 9.59, 19.872], [1.032, 2.962, 18.389], [8.202, 8.195, 18.405], [6.534, 9.838, 23.384], [6.538, 4.593, 23.385], [9.986, 10.338, 15.205], [6.576, 0.427, 19.616], [6.534, 8.366, 21.992], [8.248, 1.654, 20.193], [1.284, 2.004, 22.286], [1.191, 1.808, 20.119], [1.284, 8.695, 23.807], [8.283, 0.637, 23.761], [4.773, 8.336, 18.331], [9.909, 0.438, 19.702], [10.033, 9.84, 23.385], [3.036, 3.116, 22.0], [10.036, 3.116, 21.999], [8.282, 8.696, 23.804], [4.789, 3.446, 23.811], [4.761, 0.095, 14.655], [1.265, 9.84, 19.826], [4.832, 7.057, 20.103], [6.668, 1.689, 17.958], [4.782, 0.637, 23.757], [10.036, 8.366, 21.995], [3.035, 8.367, 21.995], [9.604, 4.236, 18.497], [8.285, 7.254, 22.28], [3.135, 5.715, 19.678], [1.803, 1.013, 15.258], [4.784, 7.254, 22.28], [3.036, 4.59, 23.387], [6.552, 9.538, 17.932], [1.286, 5.885, 23.755], [2.982, 2.198, 18.267], [6.38, 5.692, 19.704], [1.256, 7.013, 20.21], [1.462, 4.6, 19.452], [1.303, 8.377, 18.486], [2.943, 7.291, 18.491], [8.286, 3.447, 23.811], [5.633, 3.572, 13.827], [10.033, 5.837, 21.799], [0.676, 3.142, 16.363], [8.286, 2.003, 22.286], [4.881, 1.773, 20.008], [1.285, 3.444, 23.814], [3.028, 0.588, 21.8], [7.492, 4.156, 15.907], [3.035, 5.839, 21.8], [10.031, 0.588, 21.801], [3.064, 0.517, 19.58], [4.785, 8.694, 23.808], [6.532, 0.588, 21.8], [8.242, 3.021, 17.504], [4.771, 9.796, 19.798], [1.282, 0.636, 23.759], [6.537, 5.838, 21.797], [6.538, 3.117, 21.997], [3.034, 9.841, 23.385], [1.305, 5.018, 13.772], [6.366, 8.658, 14.784], [7.004, 5.56, 10.249], [7.395, 6.778, 14.984], [3.176, 2.882, 12.211], [8.605, 6.037, 11.667], [5.408, 5.57, 15.506], [6.519, 7.03, 18.169], [0.135, 2.654, 13.766], [0.122, 1.771, 15.254], [2.833, 9.428, 15.583], [8.659, 8.287, 16.294], [4.652, 4.716, 11.948], [3.842, 2.128, 14.367], [2.688, 5.489, 15.446], [4.226, 7.6, 16.445], [4.7, 4.442, 20.005], [7.018, 0.078, 15.888], [3.784, 8.404, 13.589], [5.059, 3.015, 16.279]]}, "structure_after_r2SCAN": {"cell_angstrom": [10.5, 10.5, 29.0], "elements": "O O O O O O O O O O Si O O Si O Si O Si Si Si O O Si O Si Si O O O O O O O O O Si Si Si Si O O O O Si Si Si Si O O O O O O Si O Si Si Si O Si Si O O O Si O O O O O O O Hf O O Hf O O O Hf Hf O Hf O Hf Hf Hf Hf O Hf O O Hf O O O Hf Hf Hf O O O O O O O O O O O O Hf Hf O Hf Hf O O O Hf O O Hf O O O O O Hf O O O O O O Hf O O Hf O O O O Hf Ca O O Ca O W O O O W Ca O Ca Ca O O O Ca O O", "tags": "00000010100110011001011100111000000101111111001101010010101110101011111111121122221111221121212211222221111222121122121111112121212212212211222211111111111111111111", "positions_angstrom": [[5.554, 1.892, 6.162], [6.562, 4.452, 5.654], [10.26, 9.547, 7.599], [0.335, 1.472, 8.718], [4.855, 10.169, 7.526], [3.696, 0.195, 5.186], [9.535, 9.662, 17.757], [0.95, 10.071, 5.272], [2.609, 6.078, 12.49], [6.982, 8.707, 7.627], [5.445, 3.518, 6.456], [2.679, 9.747, 17.743], [4.671, 1.077, 11.261], [2.313, 3.588, 6.09], [0.058, 5.784, 7.865], [2.785, 7.64, 12.242], [3.75, 5.153, 17.594], [0.138, 5.9, 6.25], [1.889, 1.726, 8.322], [4.973, 9.219, 13.796], [4.656, 7.613, 8.432], [7.158, 6.828, 12.52], [5.659, 4.026, 15.207], [9.522, 2.094, 10.956], [2.177, 0.62, 5.646], [10.296, 10.442, 8.928], [9.913, 10.312, 12.042], [9.64, 6.208, 12.96], [8.107, 3.566, 9.205], [8.821, 9.131, 5.569], [3.919, 3.954, 5.998], [5.776, 3.847, 8.046], [0.394, 7.495, 5.901], [2.238, 0.575, 7.254], [6.264, 9.827, 5.386], [5.859, 10.482, 11.185], [7.304, 8.705, 6.014], [3.1, 1.553, 11.227], [0.437, 5.901, 9.409], [8.424, 1.924, 15.717], [0.844, 9.713, 9.95], [4.259, 5.451, 9.905], [1.355, 8.474, 12.294], [3.644, 5.965, 16.088], [7.601, 5.665, 6.096], [6.919, 4.729, 8.85], [9.256, 3.544, 10.336], [9.598, 1.718, 17.994], [7.612, 5.646, 7.718], [3.567, 7.928, 10.846], [9.173, 5.46, 5.65], [8.848, 10.476, 9.624], [2.057, 3.175, 7.637], [10.387, 9.056, 6.057], [2.112, 0.423, 11.912], [5.102, 0.3, 6.042], [3.621, 6.844, 9.578], [5.566, 8.991, 8.392], [0.157, 4.366, 10.024], [0.924, 9.857, 11.559], [8.84, 0.645, 11.104], [7.103, 7.134, 5.559], [5.634, 9.438, 12.366], [1.957, 2.213, 5.223], [9.66, 9.172, 16.152], [1.336, 4.87, 5.74], [5.915, 9.642, 9.827], [9.728, 6.738, 10.259], [1.929, 6.559, 9.421], [8.612, 4.28, 11.684], [2.773, 1.702, 9.658], [7.297, 0.69, 11.555], [4.579, 3.136, 18.215], [9.71, 7.145, 18.163], [0.606, 8.454, 16.21], [0.914, 7.242, 22.1], [7.887, 6.672, 19.894], [6.451, 4.105, 18.455], [7.914, 5.876, 23.576], [9.664, 4.577, 23.205], [4.416, 1.992, 22.103], [4.416, 5.873, 23.572], [9.803, 5.736, 19.518], [7.908, 9.584, 19.714], [0.68, 2.962, 18.214], [7.84, 8.18, 18.244], [6.162, 9.825, 23.202], [6.167, 4.58, 23.203], [9.54, 10.35, 15.084], [6.212, 0.411, 19.439], [6.162, 8.353, 21.81], [7.888, 1.663, 20.0], [0.913, 1.991, 22.104], [0.826, 1.808, 19.943], [0.913, 8.682, 23.625], [7.912, 0.624, 23.579], [4.416, 8.327, 18.146], [9.549, 0.431, 19.521], [9.662, 9.827, 23.203], [2.665, 3.102, 21.818], [9.664, 3.103, 21.817], [7.911, 8.682, 23.622], [4.417, 3.433, 23.629], [4.458, 0.064, 14.585], [0.899, 9.838, 19.649], [4.463, 7.062, 19.929], [6.309, 1.667, 17.788], [4.41, 0.623, 23.575], [9.664, 8.352, 21.813], [2.664, 8.354, 21.813], [9.267, 4.204, 18.352], [7.913, 7.241, 22.098], [2.772, 5.717, 19.5], [1.42, 0.951, 15.113], [4.413, 7.241, 22.098], [2.665, 4.577, 23.205], [6.205, 9.529, 17.789], [0.915, 5.872, 23.573], [2.635, 2.194, 18.097], [6.006, 5.693, 19.522], [0.888, 7.012, 20.036], [1.112, 4.614, 19.246], [0.945, 8.374, 18.309], [2.578, 7.292, 18.32], [7.915, 3.434, 23.629], [5.396, 3.523, 13.725], [9.661, 5.824, 21.617], [0.361, 3.133, 16.198], [7.914, 1.99, 22.104], [4.523, 1.762, 19.847], [0.913, 3.43, 23.632], [2.656, 0.575, 21.618], [7.162, 4.214, 15.828], [2.664, 5.826, 21.618], [9.66, 0.574, 21.619], [2.699, 0.508, 19.384], [4.414, 8.681, 23.626], [6.161, 0.575, 21.618], [7.892, 3.011, 17.375], [4.395, 9.793, 19.614], [0.911, 0.622, 23.577], [6.166, 5.825, 21.615], [6.167, 3.104, 21.815], [2.662, 9.828, 23.203], [1.025, 4.994, 13.612], [6.091, 8.64, 14.764], [7.002, 5.619, 10.213], [7.146, 6.756, 14.824], [2.993, 2.846, 12.173], [8.478, 6.113, 11.589], [5.076, 5.578, 15.318], [6.157, 7.019, 17.99], [-0.192, 2.635, 13.62], [-0.226, 1.762, 15.106], [2.482, 9.384, 15.374], [8.328, 8.233, 16.164], [4.409, 4.642, 11.895], [3.55, 2.104, 14.296], [2.365, 5.434, 15.324], [3.862, 7.592, 16.283], [4.327, 4.437, 19.854], [6.701, 0.114, 15.763], [3.613, 8.325, 13.517], [4.729, 3.049, 16.155]]}, "run_times": ["melt and quench of 2 cells with the learned potential PET-MAD, 64 runs (164 atoms): 2,000 to 4,723 s each on 4 vCPUs (AMD EPYC, Intel Xeon).", "r²SCAN relaxation, 128 runs (164 atoms): 108 to 701 s each on 16 vCPUs (AMD EPYC, Intel Xeon).", "HSE06 single point, 4 runs (164 atoms): 412 to 460 s each on 16 vCPUs (AMD EPYC)."]}